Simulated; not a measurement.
{"formula": "Ca6PtBi2", "space_group": "P-62m", "property": "relaxed structure and formation energy", "method": {"name": "r²SCAN+rVV10", "program": "our DFT code", "known_error": "On compounds with a large volume per atom in our tests, it missed measured formation enthalpies by 0.06 eV per atom and volumes by 1.7% on average. Its competing phases and elements may have used any of our builds. Put on one zero, their energies agreed within 0.13 meV per atom in nine of ten, but about one magnetic run in fifty ended in another state."}, "notes": ["A learned potential took the relaxation's first steps, and DFT finished it. No distortion of lower symmetry was looked for, except any that an order of spins or orbitals brings, so the crystal may be unstable against one.", "The hull is built from a list of measured and predicted phases of these elements, in the same method. Most of those were relaxed by a learned potential and then loosely by DFT, which in a few left the potential's cell as it was.", "In our tests the cohesive energies of 22 transition metals missed by 0.4 eV per atom on average, and a compound carries its elements' errors in proportion.", "Without spin–orbit coupling, which lowers free atoms of Tl, Pb, Bi and Po, the cohesive energy is too high.", "The states at the Fermi level are averaged over about 0.1 eV.", "A label such as Ca1 counts that element's sites, in the structure's order.", "The formation energy is relative to fcc Ca, fcc Pt and rhombohedral Bi.", "Our list of phases has no other structure of this formula, so none was compared."], "caution": "Some of these results are doubtful; see the notes after them.", "structure": {"cell": {"a": 8.337, "c": 4.509}, "sites": [["Ca", "3f", 0.4003, 0, 0], ["Ca", "3g", 0.7592, 0, 0.5], ["Pt", "1a", 0, 0, 0], ["Bi", "2d", "1/3", "2/3", 0.5]], "relaxed_in": "r²SCAN+rVV10", "before_relaxation": {"source": "a calculated one from the Alexandria database", "space_group": "P-62m", "cell": {"a": 8.434, "c": 4.544}, "sites": [["Ca", "3f", 0.3981, 0, 0], ["Ca", "3g", 0.7596, 0, 0.5], ["Pt", "1a", 0, 0, 0], ["Bi", "2d", "1/3", "2/3", 0.5]]}}, "values": {"formation_energy_eV_per_atom": -0.845, "energy_above_hull_meV_per_atom": 50, "cohesive_energy_eV_per_atom": 3.57, "band_gap_eV": 0.0, "states_at_fermi_level_per_eV_per_atom": 0.45, "unenhanced_sommerfeld_coefficient_mJ_per_K2_per_mol_of_atoms": 1.05, "density_g_per_cm3": 5.22, "volume_Å3_per_atom": 30.16, "magnetic_order": "ferromagnetic", "kind_of_order_is_decided_in_this_method": false, "net_moment_μB_per_formula_unit": 0.76, "formation_energy_with_spin_orbit_eV_per_atom": -0.827, "band_gap_with_spin_orbit_eV": 0.0, "states_at_fermi_level_with_spin_orbit_per_eV_per_atom": 0.49, "dimensions_of_bonding": 3, "is_polar": false, "nearest_neighbours_Å": {"Ca–Pt": 3.02, "Ca–Bi": 3.23}, "neighbours": {"Ca1": "1 Pt at 3.34 Å, 4 Bi at 3.40 Å and 6 Ca (4 at 3.68 and 2 at 3.75 Å)", "Ca2": "2 Pt at 3.02 Å, 2 Bi at 3.23 Å and 8 Ca (2 at 3.48, 4 at 3.68 and 2 at 3.75 Å)", "Pt": "9 Ca (6 at 3.02 and 3 at 3.34 Å) [tricapped trigonal prism]", "Bi": "9 Ca (3 at 3.23 and 6 at 3.40 Å)"}, "lowest_mixture_of_other_formulas": [{"formula": "Ca5Bi3", "space_group": "Pnma", "share_of_atoms": 0.444, "formation_energy_eV_per_atom": -1.048, "structure_is_from": "the Materials Project"}, {"formula": "Ca5Pt2", "space_group": "C2/c", "share_of_atoms": 0.389, "formation_energy_eV_per_atom": -0.699, "structure_is_from": "the Materials Project"}, {"formula": "Ca2Bi", "space_group": "I4/mmm", "share_of_atoms": 0.167, "formation_energy_eV_per_atom": -0.938, "structure_is_from": "the Materials Project"}], "energy_above_that_mixture_meV_per_atom": 50}, "notes_on_the_results": {"notes": ["The values with spin–orbit coupling rest on a further run, with no atom moved and the spins started along c. All the others leave it out. In our tests on six compounds, our DFT code and VASP differed by 0.01 eV per atom on average in the coupling's effect on the formation energy. The coupling's change in the states at the Fermi level is only rough, above all near a band's edge, since its tetrahedra aren't corrected for the bands' curvature.", "The magnetic order is undecided, since a rougher run with opposed spins, which are slight within the atomic spheres, ended near or below parallel spins and wasn't followed up. DFT often gives a metal weak moments that the real one lacks, so this one's may not be real."]}, "run_times": {"relaxation_and_ground_state": ["The learned potential PET-MAD, first guess at the structure, which DFT may not use (9 atoms): 9 s on 4 vCPUs (AMD EPYC).", "Our DFT code, r²SCAN+rVV10 single point, 6 runs (9 atoms): from 18 s (200 k-points, light settings) to 33 s (200 k-points, spin-polarised, light settings) on 4 vCPUs (AMD EPYC), summing to 2.5 min.", "Our DFT code, r²SCAN+rVV10 single point, 6 runs (spin-polarised): from 10 s (9 atoms, 288 k-points, light settings) to 48 s (18 atoms, 144 k-points, light settings) on 16 vCPUs (AMD EPYC), summing to 2.4 min.", "Our DFT code, r²SCAN+rVV10 relaxation (9 atoms, 200 k-points, spin-polarised, 5 steps): 21 s on 16 vCPUs (AMD EPYC).", "Our DFT code, r²SCAN+rVV10 single point with band energies (9 atoms, 396 k-points, bands at 98 k-points, spin-polarised): 31 s on 16 vCPUs (AMD EPYC).", "Our DFT code, r²SCAN+rVV10 single point with density of states (9 atoms, 112 k-points, 896-point k-mesh for the density of states, spin-polarised): 28 s on 16 vCPUs (AMD EPYC).", "Our DFT code, r²SCAN+rVV10+SOC single point with density of states (9 atoms, 112 k-points, 896-point k-mesh for the density of states): 54 s on 16 vCPUs (AMD EPYC).", "Together these used 84 vCPU-minutes."]}}